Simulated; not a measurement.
{"formula": "La2Ir3CuSi4", "space_group": "P-4m2", "property": "Bader charges", "method": {"name": "r²SCAN, with Bader's analysis of the density", "program": "our DFT code", "known_error": "In our tests on over 100 crystals, our DFT code's and VASP's mean charges of an element differed by 0.01 e in the median, and by about 0.3 e at most, in perchlorates, where our DFT code's match a calculation with all the electrons."}, "notes": ["Sites are numbered by element in the order of the structure's list, and are given only where an element's atoms differ by 0.05 e or more.", "A Bader charge is not an oxidation state: in a salt it's usually smaller, and in an alloy it also counts how the atoms share the space.", "Our own script averages the atoms' charges, and gives any maximum of the density on a bond between two like atoms of a non-metal or metalloid to those atoms.", "Electrons between the atoms, as in an electride, count as an atom's unless the density has a maximum there.", "The values leave out spin–orbit coupling."], "structure": {"cell": {"a": 4.227, "c": 9.867}, "sites": [["La", "2g", 0, 0.5, 0.2534], ["Ir", "1a", 0, 0, 0], ["Ir", "2g", 0, 0.5, 0.6247], ["Cu", "1b", 0.5, 0.5, 0], ["Si", "1c", 0.5, 0.5, 0.5], ["Si", "1d", 0, 0, 0.5], ["Si", "2g", 0, 0.5, 0.8714]], "relaxed_in": "r²SCAN", "starting_structure": "a calculated one from the Alexandria database"}, "values": {"mean_charges_e": {"La": 1.6, "Ir": -1.84, "Cu": -0.11, "Si": 0.61}, "charges_of_unlike_sites_e": {"Ir1": -1.54, "Ir2": -2.0, "Si1": 0.88, "Si2": 0.86, "Si3": 0.35}, "mean_basin_volumes_Å3": {"La": 19.6, "Ir": 23.8, "Cu": 13.9, "Si": 12.9}}, "ground_state": {"method": "r²SCAN", "program": "our DFT code", "energy_above_hull_meV_per_atom": 65, "magnetic_order": "none"}, "run_times": {"this_property": ["Our DFT code, r²SCAN single point with Bader charges (10 atoms, 486 k-points): 45 s on 4 vCPUs (AMD EPYC)."]}}